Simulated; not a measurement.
{"formula": "Sc2NiPtSb2", "space_group": "Pm", "property": "elastic stiffness", "method": {"name": "r²SCAN, from the stresses under strains of about 1% with the atoms relaxed, at 0 K", "program": "dft", "known_error": "In our tests of r²SCAN on semiconductors and insulators without moments, the bulk modulus was typically 6% from the measured one (167 crystals), and the shear modulus 4%, mostly too high (57). The strained cells have tetrahedra with Blöchl's correction."}, "notes": ["The constants are the independent ones, in Voigt's notation, with x along a and y in the plane of a and b.", "The first three moduli are a polycrystal's, as Hill's means of Reuss's and Voigt's bounds, and they give the sound speeds and the Debye temperature. The hydrostatic bulk modulus is a single crystal's, in the limit of zero pressure. The minimum conductivity is Cahill's estimate of what vibrations alone would carry in the same solid fully disordered, at high temperature, and isn't the crystal's.", "An elastically stable crystal can still have unstable vibrations.", "The values leave out spin–orbit coupling.", "The remaining notes are on the crystal's structure and ground state.", "The ground state's band edges weren't searched for again with spin–orbit coupling, so its gap with that may be too wide. The ground state's two gaps alone don't show whether spin–orbit coupling has inverted the bands.", "With spin–orbit coupling a gap in r²SCAN is usually too narrow, unless the bands are inverted, so it needn't be nearer the real one than the gap without."], "caution": "The crystal's structure or ground state is in some doubt; see the notes after the results.", "structure": {"cell": {"a": 7.633, "b": 4.397, "c": 14.588, "beta": 99.86}, "sites": [["Sc", "1a", 0, 0, 0], ["Sc", "1a", 0.2443, 0, 0.7513], ["Sc", "1a", 0.4929, 0, 0.5023], ["Sc", "1a", 0.7465, 0, 0.2438], ["Sc", "1b", 0.0025, 0.5, 0.5029], ["Sc", "1b", 0.2449, 0.5, 0.2439], ["Sc", "1b", 0.4996, 0.5, 0.0026], ["Sc", "1b", 0.7553, 0.5, 0.7542], ["Ni", "1a", 0.1847, 0, 0.5648], ["Ni", "1a", 0.6867, 0, 0.0607], ["Ni", "1a", 0.9383, 0, 0.8153], ["Ni", "1b", 0.185, 0.5, 0.0603], ["Pt", "1a", 0.4335, 0, 0.3103], ["Pt", "1b", 0.4366, 0.5, 0.8144], ["Pt", "1b", 0.6861, 0.5, 0.565], ["Pt", "1b", 0.9352, 0.5, 0.3108], ["Sb", "1a", 0.1237, 0, 0.3805], ["Sb", "1a", 0.3706, 0, 0.1178], ["Sb", "1a", 0.6349, 0, 0.8791], ["Sb", "1a", 0.8836, 0, 0.6309], ["Sb", "1b", 0.1168, 0.5, 0.878], ["Sb", "1b", 0.3633, 0.5, 0.6241], ["Sb", "1b", 0.6228, 0.5, 0.375], ["Sb", "1b", 0.8721, 0.5, 0.1182]], "relaxed_in": "r²SCAN", "starting_structure": "a calculated one from the Open Quantum Materials Database"}, "values": {"bulk_modulus_GPa": 117, "shear_modulus_GPa": 65.2, "young_modulus_GPa": 165, "poisson_ratio": 0.27, "elastically_stable": true, "elastic_constants_GPa": {"C11": 206, "C12": 75.3, "C13": 71.6, "C22": 203, "C23": 71.0, "C33": 210, "C44": 64.1, "C55": 63.9, "C66": 65.1, "C15": -3.8, "C25": 5.3, "C35": 0.7, "C46": 4.0}, "density_g_per_cm3": 8.09, "hydrostatic_bulk_modulus_GPa": 117, "bulk_modulus_bounds_GPa": [117, 117], "shear_modulus_bounds_GPa": [65.1, 65.3], "universal_anisotropy_index": 0.02, "bulk_over_shear_modulus": 1.8, "young_moduli_along_x_y_z_GPa": [166, 164, 173], "linear_compressibilities_along_x_y_z_per_TPa": [2.82, 2.89, 2.83], "longitudinal_sound_speed_km_per_s": 5.02, "transverse_sound_speed_km_per_s": 2.84, "mean_sound_speed_km_per_s": 3.16, "debye_temperature_K": 346, "minimum_lattice_thermal_conductivity_W_per_m_K": 0.81}, "ground_state": {"method": "r²SCAN", "program": "dft", "energy_above_hull_meV_per_atom": 14, "magnetic_order": "none"}, "notes_on_the_results": {"notes": ["The remaining notes are on the crystal's structure and ground state.", "Without spin–orbit coupling, a narrow gap in r²SCAN of a compound of Sb, Te, Hg or Tl can be too wide as well as too narrow."]}, "run_times": {"this_property": ["r²SCAN relaxation in a fixed cell for the elastic constants, 8 runs (24 atoms, 336 k-points): from 86 s (3 steps) to 5.4 min (4 steps) on 16 vCPUs, summing to 25 min."]}}